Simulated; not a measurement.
{"formula": "CaTa2O6", "space_group": "Pnma", "property": "lattice thermal conductivity", "of": {"temperature_K": 300}, "method": {"name": "the phonons' Boltzmann equation with three-phonon, four-phonon and isotope scattering, and wave-like tunnelling between branches, on forces from r²SCAN", "program": "The DFT code, phono3py 4.13 and FourPhonon 1.3, with our own scripts for the force constants", "known_error": "In our test of r²SCAN near 300 K on 44 crystals that are bonded in three dimensions, it lay typically 13% above single crystals' measured values and 50% above polycrystals', and one in ten was off by a factor of 2."}, "notes": ["The conductivity is a mean over directions, for the perfect lattice as it is at 0 K, whether or not that survives to this temperature.", "The force constants were fitted to the forces in 40 randomly displaced supercells, with Born charges found by perturbation theory with r²SCAN.", "The strongest bonds set the cubic forces' share, which says little of a loosely held atom.", "The carriers' medians are weighted by the heat that each mode carries, and that of the free path needn't be the product of the other two. These medians follow whichever modes still carry the heat, so more scattering can raise them.", "The carriers' speed along a direction is only its part that way, and the figures that name no direction are of the mean.", "Branches are counted from the lowest at each wavevector.", "The phonons' mesh has 135 wavevectors, and a listed mode's share of the heat is that of all its equivalent wavevectors together. The modes nearest Γ also stand for the longer waves that the mesh misses, so their shares, and those of the lowest frequencies, depend on the mesh.", "Tunnelling between branches is in the conductivity, and is left out of the shares of the heat and of the medians. Tunnelling isn't calculated again for any figure in grains, with one isotope or without four-phonon scattering.", "The grains' walls are taken to scatter every phonon.", "Wavevectors q are in the reciprocal axes of the conventional cell.", "The values leave out spin–orbit coupling.", "The remaining notes are on the crystal's structure and ground state.", "In a wide-gap oxide of Ti, V, Nb, Ta, Mo or W, the gap in r²SCAN is typically 0 to 15% below the measured edge of absorption, by our tests."], "structure": {"cell": {"a": 11.095, "b": 7.505, "c": 5.362}, "sites": [["Ca", "4c", 0.0418, 0.25, 0.0417], ["Ta", "8d", 0.1412, 0.5056, 0.5378], ["O", "4c", 0.1448, 0.25, 0.4479], ["O", "4c", 0.378, 0.25, 0.1629], ["O", "8d", 0.024, 0.5406, 0.2711], ["O", "8d", 0.2123, 0.061, 0.8702]], "relaxed_in": "r²SCAN", "starting_structure": "a measured one from the Crystallography Open Database"}, "values": {"conductivity_W_per_m_K": 6.0, "conductivity_by_axis_W_per_m_K": {"a": 4.3, "b": 9.9, "c": 3.7}, "isotopically_pure_conductivity_W_per_m_K": 6.0, "conductivity_in_100_nm_grains_W_per_m_K": 4.5, "lattice_thermal_diffusivity_mm2_per_s": 2.4, "isochoric_heat_capacity_MJ_per_m3_K": 2.54, "heat_carriers": {"median_free_path_nm": 24, "median_speed_km_per_s": 2.9, "median_lifetime_ps": 6.8, "percent_of_heat_capacity_that_carries_half_the_heat": 1.7}, "heat_carriers_along_the_best_direction": {"median_speed_km_per_s": 3.2, "median_lifetime_ps": 5.9, "percent_of_heat_capacity_that_carries_half_the_heat": 1.2}, "heat_carriers_along_the_worst_direction": {"median_speed_km_per_s": 1.9, "median_lifetime_ps": 13, "percent_of_heat_capacity_that_carries_half_the_heat": 0.38}, "frequency_below_which_heat_is_carried_cm-1": {"50%": 80, "90%": 162}, "percent_of_heat_by_frequency_cm-1": {"0 to 50": 25, "50 to 100": 50, "100 to 150": 14, "150 to 200": 3, "200 to 250": 1, "250 to 300": 2, "over 300": 5}, "percent_of_heat_by_branch": {"1": 16, "2": 14, "3": 12, "4": 8, "5": 4, "6": 4, "7 to 108": 42}, "modes_that_carry_the_most_heat": [{"branch": 3, "at": "q = (0, 1/5, 0)", "equivalent_wavevectors": 2, "frequency_cm-1": 61, "speed_km_per_s": 6.5, "lifetime_ps": 14, "percent_of_heat": 2.9}, {"branch": 3, "at": "q = (0, 0, 1/9)", "equivalent_wavevectors": 2, "frequency_cm-1": 37, "speed_km_per_s": 5.2, "lifetime_ps": 31, "percent_of_heat": 2.7}, {"branch": 1, "at": "q = (0, 1/5, 0)", "equivalent_wavevectors": 2, "frequency_cm-1": 26, "speed_km_per_s": 2.7, "lifetime_ps": 66, "percent_of_heat": 2.3}, {"branch": 4, "at": "q = (0, 1/5, 1/9)", "equivalent_wavevectors": 4, "frequency_cm-1": 67, "speed_km_per_s": 5.6, "lifetime_ps": 8.6, "percent_of_heat": 2.1}, {"branch": 2, "at": "q = (1/3, 0, 1/9)", "equivalent_wavevectors": 4, "frequency_cm-1": 37, "speed_km_per_s": 2.9, "lifetime_ps": 28, "percent_of_heat": 2.0}, {"branch": 1, "at": "q = (1/3, 0, 0)", "equivalent_wavevectors": 2, "frequency_cm-1": 28, "speed_km_per_s": 2.5, "lifetime_ps": 54, "percent_of_heat": 1.9}, {"branch": 2, "at": "q = (0, 1/5, 1/9)", "equivalent_wavevectors": 4, "frequency_cm-1": 41, "speed_km_per_s": 3.4, "lifetime_ps": 21, "percent_of_heat": 1.9}, {"branch": 1, "at": "q = (1/3, 1/5, 1/9)", "equivalent_wavevectors": 8, "frequency_cm-1": 45, "speed_km_per_s": 2.8, "lifetime_ps": 16, "percent_of_heat": 1.9}], "heat_capacity_weighted_anharmonic_linewidth_percent_of_frequency": 2.0, "cubic_forces_at_classical_thermal_displacements_percent_of_harmonic": 14, "four_phonon_percent_of_heat_carrying_phonons_scattering": 5, "tunnelling_percent_of_conductivity": 9}, "ground_state": {"method": "r²SCAN", "program": "dft", "energy_above_hull_meV_per_atom": 0, "magnetic_order": "none"}, "notes_on_the_results": {"notes": ["The conductivity would be 5% higher without four-phonon scattering, and unchanged in the relaxation-time approximation.", "Our own correction for the longest sound waves, which phono3py's mesh samples poorly, gives 11% of the conductivity.", "A separate calculation of its harmonic spectrum, by frozen waves, found no imaginary mode at its own wavevectors."]}, "run_times": {"this_property": ["Drawing of randomly displaced supercells: 2 s on 4 vCPUs (AMD EPYC).", "r²SCAN single point, 44 runs: from 8 s (108 atoms, 2 k-points) to 62 s (180 atoms, 6 k-points) on 16 vCPUs, summing to 16 min.", "r²SCAN DFPT permittivity and Born charges with their ground state (36 atoms, 24 k-points, further k-points of its own for the field's response): 35 s on 16 vCPUs (AMD EPYC).", "phono3py and FourPhonon, phonon Boltzmann transport with three-phonon scattering and randomly sampled four-phonon processes, after a fit of force constants to given forces (36 atoms, 135 three-phonon q-points): 7.1 min on 16 vCPUs (AMD EPYC).", "Together these used 6.2 vCPU-hours."]}}